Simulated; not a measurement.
{"formula": "La3CrN5", "space_group": "I4/mcm", "property": "band gap", "method": {"name": "HSE06, without phonons or spin–orbit coupling, but for the values that name the coupling", "program": "dft", "known_error": "In our tests on eight compounds of Cr, Fe, Co or Ni without moments, HSE06's gap was always wider than the measured one, by 0.5 to 2.3 eV, about as much as it lay above plain r²SCAN's."}, "notes": ["HSE06's band edges were sought on its k-mesh, at points where the ground state's bands lie at or near their edges, and where its own levels pointed to a narrower gap. So a place that symmetry doesn't fix is usually taken from those bands, and is only rough.", "Coordinates of k are in the reciprocal axes of the conventional cell."], "values": {"band_gap_eV": 1.25, "gap_type": "indirect", "valence_top_at": "zone-boundary point k = (0, 0, 1)", "conduction_bottom_at": "near k = (0, 0, 0.67)", "least_direct_gap_eV": 1.29, "least_direct_gap_at": "zone-boundary point k = (0, 0, 1)", "band_gap_with_spin_orbit_eV": 1.21}, "structure": {"cell": {"a": 6.866, "c": 11.27}, "sites": [["La", "4a", 0, 0, 0.25], ["La", "8h", 0.1749, 0.6749, 0], ["Cr", "4b", 0, 0.5, 0.25], ["N", "4c", 0, 0, 0], ["N", "16l", 0.1412, 0.6412, 0.3428]], "relaxed_in": "r²SCAN", "starting_structure": "a calculated one from the Alexandria database"}, "ground_state": {"method": "r²SCAN", "program": "dft", "energy_above_hull_meV_per_atom": 0, "band_gap_eV": 0.7, "magnetic_order": "none"}, "notes_on_the_results": {"notes": ["At their nearest, the two edges' k-points lie 0.19 Å⁻¹ apart.", "The gap with spin–orbit coupling is HSE06's, less the 0.04 eV that the coupling takes from the gap in r²SCAN on this structure."]}, "run_times": {"this_property": ["HSE06 single point with band energies (18 atoms, 75 k-points, bands at 4 k-points): 38 s on 16 vCPUs (AMD EPYC).", "r²SCAN+SOC single point with band energies (18 atoms, 75 k-points, with a search for the band edges over many further k-points): 21 s on 16 vCPUs (AMD EPYC).", "Together these used 16 vCPU-minutes.", "Of these, the runs added for a study of the band edges with spin–orbit coupling (methods run: r²SCAN+SOC) used 5.6 vCPU-minutes.", "A calculation may also rest on runs that weren't added for it."]}}